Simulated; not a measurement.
{"formula": "Ag2SnSe3", "space_group": "Cmc2_1", "property": "Mössbauer parameters", "of": {"nucleus": "119Sn"}, "method": {"name": "r²SCAN+rVV10", "program": "dft", "known_error": "In our tests its isomer shifts missed 27 measured ones by 0.12 mm/s on average, and its splittings were typically a quarter off, and too large for tin(II)."}, "notes": ["The parameters are for atoms at rest. Velocities are for the γ ray of 23.87 keV. The splitting has the sign of eQVzz, for the excited level's tabulated quadrupole moment Q of −132 mb (Stone, IAEA, INDC(NDS)-0833, 2021).", "The isomer shift is against CaSnO₃ or SnO₂, from the density at the nucleus by a straight line that is fitted to the measured shifts of 27 sites. How well it ranks similar crystals hasn't been tested.", "Spin–orbit coupling is left out, which can move the gradients at and beside Sn. In our tests it moved some heavy elements' by next to nothing, and Bi's in Bi₂Se₃ by over half.", "The remaining notes are on the crystal's structure and ground state.", "r²SCAN+rVV10 puts Cu's and Ag's filled d levels too high, so such a compound's gap is typically 0.6 to 1.1 eV too narrow, and can close."], "caution": "The crystal's structure or ground state is in some doubt; see the notes after the results.", "values": {"sites": {"Sn": {"isomer_shift_mm_per_s": 1.76, "quadrupole_splitting_mm_per_s": 1.08, "Vzz_1e21_V_per_m2": -12.2, "asymmetry": 0.63, "Vzz_axis": "along a"}}}, "structure": {"cell": {"a": 12.675, "b": 7.4, "c": 7}, "sites": [["Ag", "8b", 0.1614, 0.1543, 0], ["Sn", "4a", 0, 0.3304, 0.4715], ["Se", "4a", 0, 0.3366, 0.8489], ["Se", "8b", 0.1675, 0.1776, 0.3722]], "relaxed_in": "r²SCAN+rVV10", "starting_structure": "a calculated one from the Open Quantum Materials Database"}, "ground_state": {"method": "r²SCAN+rVV10", "program": "dft", "energy_above_hull_meV_per_atom": 33, "magnetic_order": "none"}, "notes_on_the_results": {"notes": ["By Löwdin's projections, Sn's valence shell holds 1.30 s and 2.03 p electrons, of which the p orbital along the axis of Vzz holds 0.70 electrons, and the two across it 0.66 each on average. These counts move charge from anions to cations, so they compare only between sites with like neighbours, and to about 0.03 electron. In our tests an imbalance of under 0.2 electron followed the gradient poorly. In a few test crystals an s electron was worth about +3.6 mm/s of shift, and a p electron −0.4.", "The remaining notes are on the crystal's structure and ground state.", "Another structure of this formula, one built by analogy in space group Cc, lies 14 meV per atom below the crystal."]}, "run_times": {"this_property": ["r²SCAN+rVV10 single point with electric field gradients (12 atoms, 120 k-points): 40 s on 4 vCPUs (AMD EPYC).", "r²SCAN+rVV10 single point (12 atoms, 120 k-points): 56 s on 4 vCPUs (AMD EPYC).", "Together these used 6.4 vCPU-minutes."]}}